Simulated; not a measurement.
{"formula": "K2CuVSe4", "space_group": "Fddd", "property": "infrared spectrum", "method": {"name": "r²SCAN+rVV10, from the harmonic vibrations at Γ and the Born charges, with the response to a field in r²SCAN", "program": "dft", "known_error": "In our tests of r²SCAN on 200 measured infrared and Raman lines of 41 crystals, half of the frequencies were within 1.6% and nine in ten within 7%, soft ones worst, but no intensity was compared with a measurement."}, "notes": ["By symmetry, the optical modes are 4Ag + 6B1g + 7B2g + 7B3g, seen in Raman spectra alone; 5B1u + 6B2u + 6B3u, seen in infrared spectra alone; and 4Au, seen in neither.", "Only a few kinds of bond are examined in naming a mode's motion, so it may also stretch others.", "The lines are at their harmonic, transverse frequencies. Stability away from Γ wasn't calculated. Intensities are areas, averaged over directions and for a mole of the formula as it's written. A relative one has the largest as 100, and is null where symmetry forbids the line. Brackets give the direction of the field that is absorbed. Only the main shares of the kinetic energy are given.", "The remaining notes are on the crystal's structure and ground state.", "r²SCAN+rVV10 puts Cu's and Ag's filled d levels too high, so such a compound's gap is typically 0.6 to 1.1 eV too narrow, and can close."], "structure": {"origin_choice": 2, "cell": {"a": 5.588, "b": 13.163, "c": 23.234}, "sites": [["K", "16g", 0.125, 0.125, 0.4444], ["Cu", "8a", 0.125, 0.125, 0.125], ["V", "8b", 0.125, 0.125, 0.625], ["Se", "32h", 0.109, 0.2736, 0.9322]], "relaxed_in": "r²SCAN+rVV10", "starting_structure": "a measured one from the Crystallography Open Database"}, "values": {"infrared_active_lines": 17, "strongest_line_cm-1": 375, "its_intensity_km_per_mol": 403, "total_intensity_km_per_mol": 941, "highest_polar_longitudinal_frequency_cm-1": 393, "lines": [{"frequency_cm-1": 27, "symmetry": "B2g", "relative_intensity": null, "raman_active": true, "kinetic_energy": "Se 66%, Cu 18%"}, {"frequency_cm-1": 30, "symmetry": "B3g", "relative_intensity": null, "raman_active": true, "kinetic_energy": "Se 63%"}, {"frequency_cm-1": 39, "symmetry": "B3g", "relative_intensity": null, "raman_active": true, "kinetic_energy": "Se 86%"}, {"frequency_cm-1": 42, "symmetry": "B3u (∥ a)", "relative_intensity": 0, "raman_active": false, "kinetic_energy": "Se 95%"}, {"frequency_cm-1": 55, "symmetry": "B1g", "relative_intensity": null, "raman_active": true, "kinetic_energy": "Se 59%, Cu 34%"}, {"frequency_cm-1": 68, "symmetry": "B2u (∥ b)", "relative_intensity": 3, "raman_active": false, "kinetic_energy": "Se 49%, K 30%, Cu 20%"}, {"frequency_cm-1": 76, "symmetry": "B1u (∥ c)", "relative_intensity": 2, "raman_active": false, "kinetic_energy": "Se 59%, Cu 32%"}, {"frequency_cm-1": 81, "symmetry": "B2g", "relative_intensity": null, "raman_active": true, "kinetic_energy": "Se 74%, Cu 22%"}, {"frequency_cm-1": 83, "symmetry": "B1g", "relative_intensity": null, "raman_active": true, "kinetic_energy": "Se 81%"}, {"frequency_cm-1": 87, "symmetry": "B3u (∥ a)", "relative_intensity": 4, "raman_active": false, "kinetic_energy": "K 91%"}, {"frequency_cm-1": 88, "symmetry": "B2g", "relative_intensity": null, "raman_active": true, "kinetic_energy": "K 94%"}, {"frequency_cm-1": 92, "symmetry": "Ag", "relative_intensity": null, "raman_active": true, "kinetic_energy": "K 55%, Se 45%"}, {"frequency_cm-1": 92, "symmetry": "B3g", "relative_intensity": null, "raman_active": true, "kinetic_energy": "K 82%, Se 17%"}, {"frequency_cm-1": 99, "symmetry": "B1g", "relative_intensity": null, "raman_active": true, "kinetic_energy": "K 94%"}, {"frequency_cm-1": 100, "symmetry": "B1u (∥ c)", "relative_intensity": 21, "raman_active": false, "kinetic_energy": "K 73%, Se 23%"}, {"frequency_cm-1": 102, "symmetry": "B2u (∥ b)", "relative_intensity": 17, "raman_active": false, "kinetic_energy": "K 64%, Se 31%"}, {"frequency_cm-1": 108, "symmetry": "Au", "relative_intensity": null, "raman_active": false, "kinetic_energy": "Se 86%"}, {"frequency_cm-1": 112, "symmetry": "B2u (∥ b)", "relative_intensity": 11, "raman_active": false, "kinetic_energy": "K 64%, Se 29%"}, {"frequency_cm-1": 114, "symmetry": "B3u (∥ a)", "relative_intensity": 13, "raman_active": false, "kinetic_energy": "K 87%"}, {"frequency_cm-1": 119, "symmetry": "Au", "relative_intensity": null, "raman_active": false, "kinetic_energy": "K 85%, Se 15%"}, {"frequency_cm-1": 121, "symmetry": "B3g", "relative_intensity": null, "raman_active": true, "kinetic_energy": "K 92%"}, {"frequency_cm-1": 122, "symmetry": "B2g", "relative_intensity": null, "raman_active": true, "kinetic_energy": "K 86%"}, {"frequency_cm-1": 123, "symmetry": "B1u (∥ c)", "relative_intensity": 0, "raman_active": false, "kinetic_energy": "Se 83%"}, {"frequency_cm-1": 123, "symmetry": "B2u (∥ b)", "relative_intensity": 0, "raman_active": false, "kinetic_energy": "Se 57%, K 24%"}, {"frequency_cm-1": 126, "symmetry": "Ag", "relative_intensity": null, "raman_active": true, "kinetic_energy": "Se 55%, K 45%"}, {"frequency_cm-1": 126, "symmetry": "B1g", "relative_intensity": null, "raman_active": true, "kinetic_energy": "Se 81%, V 16%"}, {"frequency_cm-1": 135, "symmetry": "B2g", "relative_intensity": null, "raman_active": true, "kinetic_energy": "Se 75%"}, {"frequency_cm-1": 147, "symmetry": "B3u (∥ a)", "relative_intensity": 10, "raman_active": false, "kinetic_energy": "Se 59%, Cu 36%"}, {"frequency_cm-1": 153, "symmetry": "B3g", "relative_intensity": null, "raman_active": true, "kinetic_energy": "Se 57%, Cu 37%"}, {"frequency_cm-1": 170, "symmetry": "Ag", "relative_intensity": null, "raman_active": true, "kinetic_energy": "Se 100%"}, {"frequency_cm-1": 171, "symmetry": "Au", "relative_intensity": null, "raman_active": false, "kinetic_energy": "Se 99%"}, {"frequency_cm-1": 179, "symmetry": "B1u (∥ c)", "relative_intensity": 2, "raman_active": false, "kinetic_energy": "Cu 52%, Se 46%", "motion": "stretches Cu–Se"}, {"frequency_cm-1": 180, "symmetry": "B1g", "relative_intensity": null, "raman_active": true, "kinetic_energy": "Cu 52%, Se 46%", "motion": "stretches Cu–Se"}, {"frequency_cm-1": 183, "symmetry": "B2g", "relative_intensity": null, "raman_active": true, "kinetic_energy": "Cu 51%, Se 45%", "motion": "stretches Cu–Se"}, {"frequency_cm-1": 183, "symmetry": "B2u (∥ b)", "relative_intensity": 2, "raman_active": false, "kinetic_energy": "Cu 50%, Se 46%", "motion": "stretches Cu–Se"}, {"frequency_cm-1": 202, "symmetry": "B3u (∥ a)", "relative_intensity": 0, "raman_active": false, "kinetic_energy": "Se 51%, Cu 45%", "motion": "stretches Cu–Se"}, {"frequency_cm-1": 203, "symmetry": "B3g", "relative_intensity": null, "raman_active": true, "kinetic_energy": "Se 54%, Cu 42%", "motion": "stretches Cu–Se"}, {"frequency_cm-1": 243, "symmetry": "Au", "relative_intensity": null, "raman_active": false, "kinetic_energy": "Se 100%"}, {"frequency_cm-1": 247, "symmetry": "Ag", "relative_intensity": null, "raman_active": true, "kinetic_energy": "Se 100%"}, {"frequency_cm-1": 370, "symmetry": "B2u (∥ b)", "relative_intensity": 32, "raman_active": false, "kinetic_energy": "V 73%, Se 26%", "motion": "stretches V–Se"}, {"frequency_cm-1": 373, "symmetry": "B1u (∥ c)", "relative_intensity": 16, "raman_active": false, "kinetic_energy": "V 72%, Se 27%", "motion": "stretches V–Se"}, {"frequency_cm-1": 374, "symmetry": "B2g", "relative_intensity": null, "raman_active": true, "kinetic_energy": "V 72%, Se 27%", "motion": "stretches V–Se"}, {"frequency_cm-1": 375, "symmetry": "B3u (∥ a)", "relative_intensity": 100, "raman_active": false, "kinetic_energy": "V 79%, Se 19%", "motion": "stretches V–Se"}, {"frequency_cm-1": 377, "symmetry": "B3g", "relative_intensity": null, "raman_active": true, "kinetic_energy": "V 78%, Se 20%", "motion": "stretches V–Se"}, {"frequency_cm-1": 377, "symmetry": "B1g", "relative_intensity": null, "raman_active": true, "kinetic_energy": "V 70%, Se 29%", "motion": "stretches V–Se"}]}, "ground_state": {"method": "r²SCAN+rVV10", "program": "dft", "energy_above_hull_meV_per_atom": 0, "magnetic_order": "none"}, "notes_on_the_results": {"notes": ["The Born charges, as means over directions and each element's atoms, are 1.25 for K, 0.21 for Cu, 2.05 for V and −1.19 for Se. A line's dipole needn't follow from the mean Born charges, since their principal values run from 1.03 to 3.46 for V and from −2.68 to −0.31 for Se."]}, "run_times": {"this_property": ["r²SCAN+rVV10 finite-difference Γ-point phonons with their ground state (16 atoms, 81 k-points): 3.0 min on 16 vCPUs (Intel Xeon).", "r²SCAN DFPT permittivity and Born charges with their ground state (16 atoms, 81 k-points, further k-points of its own for the field's response): 25 s on 16 vCPUs (Intel Xeon).", "Together these used 55 vCPU-minutes."]}}